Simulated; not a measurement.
{"formula": "SrYMn2O6", "space_group": "Pmn2_1", "property": "band gap", "method": {"name": "HSE06, without phonons or spin–orbit coupling", "program": "dft", "known_error": "In our tests HSE06 and r²SCAN disagreed on which magnets are half-metals, as on Co₂MnSi and Co₂FeSi, and we have no test of one spin's gap against measurement."}, "notes": ["HSE06 exaggerates a metal's splitting of the spins, and can make a half-metal of one that really has no such gap, or no moments.", "The calculation keeps the crystal's symmetry, so it could miss a gap that needs orbitals or charges to order, or atoms to pair.", "The remaining notes are on the crystal's structure and ground state.", "r²SCAN+U can choose the wrong magnetic order, or give one to a crystal that really has none."], "caution": "The crystal's structure or ground state is in some doubt; see the notes after the results.", "structure": {"cell": {"a": 7.58, "b": 5.478, "c": 5.386}, "sites": [["Sr", "2a", 0, 0.2245, 0], ["Y", "2a", 0, 0.6951, 0.4818], ["Mn", "4b", 0.2494, 0.7552, 0.9961], ["O", "2a", 0, 0.2766, 0.5505], ["O", "2a", 0, 0.7607, 0.9032], ["O", "4b", 0.2044, 0.9552, 0.2933], ["O", "4b", 0.2163, 0.4799, 0.2255]], "relaxed_in": "r²SCAN+U (U = 1.7 eV on Mn)", "starting_structure": "a guess, made by putting other elements into another crystal's structure, and relaxing or resizing it with learned potentials"}, "values": {"band_gap_eV": 0.0, "gap_of_one_spin_eV": 4.58, "sizes_of_the_largest_moments_within_atomic_spheres_μB": {"Mn": 3.14}}, "ground_state": {"method": "r²SCAN+U", "program": "dft", "energy_above_hull_meV_per_atom": 22, "band_gap_eV": 0.0, "magnetic_order": "ferromagnetic"}, "notes_on_the_results": {"notes": ["It is a half-metal in HSE06: the minority spin has a gap of 4.58 eV, with the Fermi level about 2.3 eV above the gap's lower edge.", "In r²SCAN+U it is a half-metal too.", "The remaining notes are on the crystal's structure and ground state.", "The crystal comes out as a metal with its U, which suits insulators: a U favours moments, and an order of charges or orbitals that would open a gap can be missed."]}, "run_times": {"this_property": ["HSE06 single point with band energies, 2 runs (20 atoms, 64 k-points, bands at 7 k-points, spin-polarised): 99 s to 2.5 min each on 16 vCPUs (AMD EPYC).", "PBEsol+U single point, 6 runs (20 atoms, 18 k-points, spin-polarised): 12 to 18 s each on 4 vCPUs (AMD EPYC), summing to 93 s.", "PBEsol+U search for the lowest filling of the orbitals (20 atoms, 18 k-points, spin-polarised, light settings): 25 s on 4 vCPUs (AMD EPYC).", "Together these used 75 vCPU-minutes."]}}